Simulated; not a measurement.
{"formula": "Sc3Cu2Zn9", "space_group": "Immm", "property": "relaxed structure and formation energy", "method": {"name": "r²SCAN", "program": "dft", "known_error": "On alloys and other crystals with few anions or none in our tests, it missed measured formation enthalpies by 0.05 eV per atom and volumes by 1.5% on average. Its competing phases and elements may have used any of our builds. Put on one zero, their energies agreed within 0.13 meV per atom in nine of ten, but about one magnetic run in fifty ended in another state."}, "notes": ["DFT took every step of the relaxation. No distortion of lower symmetry was looked for, except any that an order of spins or orbitals brings, so the crystal may be unstable against one.", "The hull is built from a list of measured and predicted phases of these elements, in the same method. Most of those were relaxed by a learned potential and then loosely by DFT, which in a few left the potential's cell as it was.", "In our tests the cohesive energies of 22 transition metals missed by 0.4 eV per atom on average, and a compound carries its elements' errors in proportion.", "The states at the Fermi level are averaged over about 0.1 eV.", "A label such as Sc1 counts that element's sites, in the structure's order.", "The formation energy is relative to hcp Sc (ferromagnetic in r²SCAN, unlike the real metal; the moments lower that metal by about 40 meV per Sc atom), fcc Cu and hcp Zn.", "Our list of phases has no other structure of this formula, so none was compared."], "caution": "Some of these results are doubtful; see the notes after them.", "structure": {"cell": {"a": 4.203, "b": 9.174, "c": 11.295}, "sites": [["Sc", "2a", 0, 0, 0], ["Sc", "4i", 0, 0, 0.2897], ["Cu", "4h", 0, 0.1563, 0.5], ["Zn", "2d", 0.5, 0, 0.5], ["Zn", "8l", 0, 0.2768, 0.1362], ["Zn", "8l", 0, 0.366, 0.3581]], "relaxed_in": "r²SCAN", "before_relaxation": {"source": "a calculated one from the Alexandria database", "space_group": "Immm", "cell": {"a": 4.243, "b": 9.373, "c": 11.355}, "sites": [["Sc", "2a", 0, 0, 0], ["Sc", "4i", 0, 0, 0.2898], ["Cu", "4h", 0, 0.155, 0.5], ["Zn", "2d", 0.5, 0, 0.5], ["Zn", "8l", 0, 0.2774, 0.1394], ["Zn", "8l", 0, 0.3678, 0.3612]]}}, "values": {"formation_energy_eV_per_atom": -0.296, "energy_above_hull_meV_per_atom": 29, "cohesive_energy_eV_per_atom": 2.66, "band_gap_eV": 0.0, "states_at_fermi_level_per_eV_per_atom": 0.49, "unenhanced_sommerfeld_coefficient_mJ_per_K2_per_mol_of_atoms": 1.16, "density_g_per_cm3": 6.48, "volume_Å3_per_atom": 15.55, "magnetic_order": "none", "dimensions_of_bonding": 3, "is_polar": false, "nearest_neighbours_Å": {"Zn–Zn": 2.46, "Cu–Zn": 2.5, "Sc–Cu": 2.77, "Sc–Zn": 2.92}, "neighbours": {"Sc1": "12 Zn (8 at 2.92 and 4 at 2.97 Å) and 2 Sc at 3.27 Å", "Sc2": "2 Cu at 2.77 Å, 12 Zn at 2.95 to 3.17 Å and 1 Sc at 3.27 Å", "Cu": "8 Zn (2 at 2.50, 2 at 2.54 and 4 at 2.68 Å), 2 Sc at 2.77 Å and 1 Cu at 2.87 Å", "Zn1": "4 Cu at 2.54 Å, 4 Zn at 2.56 Å and 4 Sc at 3.17 Å", "Zn2": "5 Zn (4 at 2.48 to 2.64 and 1 at 3.08 Å), 2 Cu at 2.68 Å and 4 Sc (1 at 2.97, 2 at 3.05 and 1 at 3.07 Å)", "Zn3": "4 Zn (1 at 2.46, 2 at 2.48 and 1 at 2.64 Å), 1 Cu at 2.50 Å and 4 Sc (2 at 2.92 and 2 at 2.95 Å)"}, "lowest_mixture_of_other_formulas": [{"formula": "Sc6Cu7Zn16", "space_group": "Fm-3m", "share_of_atoms": 0.482, "formation_energy_eV_per_atom": -0.318, "structure_is_by_analogy": true}, {"formula": "ScZn3", "space_group": "Pnma", "share_of_atoms": 0.432, "formation_energy_eV_per_atom": -0.359, "structure_is_by_analogy": true}, {"formula": "ScCu4Zn8", "space_group": "I4/mmm", "share_of_atoms": 0.086, "formation_energy_eV_per_atom": -0.201, "structure_is_from": "Alexandria"}], "energy_above_that_mixture_meV_per_atom": 29}, "notes_on_the_results": {"notes": ["Started from a learned potential's guess instead, DFT relaxes the crystal into another form, which isn't clearly lower.", "No lower state came from starting with parallel or opposed spins."]}, "run_times": {"relaxation_and_ground_state": ["The learned potential PET-MAD, first guess at the structure, which DFT may not use (14 atoms): 9 s on 4 vCPUs (AMD EPYC).", "r²SCAN single point, 18 runs (14 atoms): from 10 s (135 k-points, light settings) to 36 s (135 k-points, spin-polarised, light settings) on 4 vCPUs (AMD EPYC), summing to 6.2 min.", "r²SCAN single point, 8 runs: from 11 s (14 atoms, 432 k-points) to 29 s (28 atoms, 96 k-points, spin-polarised, light settings) on 16 vCPUs (AMD EPYC), summing to 2.8 min.", "r²SCAN relaxation, 4 runs (14 atoms): from 6 s (81 k-points, 5 steps) to 26 s (432 k-points, 6 steps) on 16 vCPUs (AMD EPYC), summing to 73 s.", "r²SCAN single point with band energies (14 atoms, 288 k-points, bands at 204 k-points): 21 s on 16 vCPUs (AMD EPYC).", "Together these used 96 vCPU-minutes."]}}